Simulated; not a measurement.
{"formula": "La4Sn2C", "space_group": "I4/mmm", "property": "optical response and colour of a metal", "method": {"name": "r²SCAN", "program": "dft", "known_error": "In our tests on 21 metals, its reflectance near 633 nm missed the measured one by 4 percentage points in the median, but by 19 to 28 in copper, TiN and AuAl₂, and in an earlier test by 38 in VN."}, "notes": ["The spectrum is that of independent particles, without local fields or spin–orbit coupling. The free electrons' damping isn't calculated, but taken as 0.1 eV. The transitions between bands are smeared by 0.1 eV, and their lifetimes, which would smooth peaks and dips, are left out.", "A reflectance is a flat surface's at normal incidence, and the colour is that of its mirror reflection in daylight. They and ε are means over polarisations. The film is free-standing and has that mean ε, and the sunlight is AM1.5G. The sphere is far smaller than the wavelength, and a value for a range is a mean over photon energy.", "r²SCAN misplaces the f levels of La, so the transitions from or to them are unreliable."], "caution": "Some of these results are doubtful; see the notes after them.", "values": {"unscreened_plasma_energy_of_free_electrons_eV": null, "polarisation_of_plasmon_and_onset": "none, as they are those of the mean ε", "lowest_plasmon_eV": null, "interband_onset_eV": null, "reflectance_percent": {"450 nm": 40, "550 nm": 42, "633 nm": 42, "650 nm": 42}, "permittivity_at_633_nm": {"ε1": 5.7, "ε2": 13}, "interband_ε2": {"0.5 eV": 28, "0.75 eV": 22, "1 eV": 19, "1.25 eV": 19, "1.5 eV": 17, "2 eV": 13, "3 eV": 10, "5 eV": 8.3}, "colour_CIELAB": {"L*": 71, "a*": -1, "b*": 1, "C*": 2}, "sunlight_absorbed_by_an_opaque_piece_percent": 55, "daylight_through_a_10_nm_film_percent": 33, "width_of_hyperbolic_range_eV": 0.0, "absorption_of_a_small_sphere_in_water_um2_per_um3": {"400 to 700 nm": 16, "700 to 1350 nm": 6.0}, "mean_interband_ε2_from_800_to_2500_nm": 20}, "structure": {"cell": {"a": 5.116, "c": 16.966}, "sites": [["La", "4c", 0, 0.5, 0], ["La", "4e", 0, 0, 0.1643], ["Sn", "4e", 0, 0, 0.361], ["C", "2a", 0, 0, 0]], "relaxed_in": "r²SCAN", "starting_structure": "a calculated one from the Alexandria database"}, "ground_state": {"method": "r²SCAN", "program": "dft", "energy_above_hull_meV_per_atom": 45, "magnetic_order": "none"}, "notes_on_the_results": {"notes": ["In this method it is a semimetal, whose few free carriers depend on how the Fermi level is smeared. Their plasma energy comes out about 1.0 eV (1.0 across c and 1.1 along c), which is too rough to count as a value, and the plasmon gets none either.", "The mean ε₂ of the transitions between bands is already over 1 at 0.3 eV, the lowest energy that is looked at, so no onset is given.", "At 633 nm, depending on the polarisation, it reflects 42% across c and 40% along c, a contrast of 2 points.", "The absorption of a small sphere of it in water has no strong, clear peak between 0.5 and 5 eV, but rises to 58 μm² per μm³ by 5 eV. The sphere's plasmon needs ε₁ near −3.5 and a small ε₂.", "From 4.41 eV to 5.36 eV, ε₁ is negative for one polarisation and positive for another, and that is the widest of several such stretches. But to count as hyperbolic it has to be larger in size than ε₂ in both, and no such range is 0.05 eV wide. Within that stretch it comes nearest at 4.58 eV, where ε is −1.2 + 8.0i across c and 1.4 + 9.0i along c."]}, "run_times": {"this_property": ["r²SCAN single point with independent-particle optics (7 atoms, 288 k-points, 144-point k-mesh for the optics, 147 bands, k·p interpolation between the k-points): 65 s on 4 vCPUs (Intel Xeon)."]}}